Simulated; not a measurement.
{"formula": "Mn5Si3", "space_group": "I4/mcm", "property": "plasma frequency and Fermi velocity", "method": {"name": "r²SCAN", "program": "The DFT code and BoltzTraP2 26.3.1", "known_error": "In our tests on 28 metals, its plasma frequencies missed the measured ones by 13% in the median and were mostly too high, most of all in the magnets Fe and FeSn, at 1.7 and 2.6 times the measured."}, "notes": ["BoltzTraP2 interpolated the bands from 692 irreducible k-points. The sums over the Fermi surface are at 300 K, without spin–orbit coupling. The plasma frequency is Drude's, unscreened. All electrons are taken to have one mean free path λ, which isn't calculated. Correlations that make electrons heavier are left out.", "These are the figures of the magnetic order that is given, and can change much with that order.", "The remaining notes are on the crystal's structure and ground state.", "r²SCAN can give a metal moments that are too large, or that the real one lacks, and can choose the wrong order."], "values": {"plasma_frequency_eV": 2.48, "rms_fermi_velocity_1e5_m_per_s": 2.51, "resistivity_times_mean_free_path_1e-16_ohm_m2": 22.1, "lowest_plasma_frequency_eV": 1.8, "highest_plasma_frequency_eV": 3.47, "resistivity_times_mean_free_path_along_best_axis_1e-16_ohm_m2": 12.4, "resistivity_times_mean_free_path_along_worst_axis_1e-16_ohm_m2": 36.5, "spin_polarisation_of_current_percent": 12}, "structure": {"cell": {"a": 9.194, "c": 4.775}, "sites": [["Mn", "4b", 0, 0.5, 0.25], ["Mn", "16k", 0.0796, 0.2187, 0], ["Si", "4a", 0, 0, 0.25], ["Si", "8h", 0.1593, 0.6593, 0]], "relaxed_in": "r²SCAN", "starting_structure": "a guess, made by putting other elements into another crystal's structure, and relaxing or resizing it with learned potentials"}, "ground_state": {"method": "r²SCAN", "program": "dft", "energy_above_hull_meV_per_atom": 61, "magnetic_order": "ferromagnetic"}, "notes_on_the_results": {"notes": ["The plasma frequency is 1.80 eV in the ab plane and 3.47 along c, with a root mean square of 2.48.", "The resistivity times λ is 36.5 × 10⁻¹⁶ Ω m² in the ab plane and 12.4 along c, with a harmonic mean of 22.1.", "The mean plasma frequency is 1.86 eV for the majority spin and 1.64 eV for the minority spin, which add in squares. In these sums the two spins have 0.21 and 0.26 states per eV and atom, with root-mean-square velocities of 2.82 and 2.23 × 10⁵ m/s. With one relaxation time, the current's spin polarisation is 12%, in favour of the majority spin.", "The remaining notes are on the crystal's structure and ground state.", "The crystal lies 61 meV per atom above another structure of this formula, a measured one (COD 9016260) in space group P6_3/mcm."]}, "run_times": {"this_property": ["r²SCAN single point with band energies, 8 runs (16 atoms, 648 k-points, spin-polarised): from 26 s (bands at 46 k-points) to 53 s (bands at 320 k-points) on 16 vCPUs (AMD EPYC), summing to 5.3 min.", "BoltzTraP2, band interpolation and Boltzmann transport, 4 runs (16 atoms): from 4 s (17 bands, 46 irreducible k-points) to 9 s (18 bands, 692 irreducible k-points) on 4 vCPUs (AMD EPYC), summing to 22 s.", "Together these used 86 vCPU-minutes."]}}